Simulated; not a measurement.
{"title": "Electromigration: the electrons' wind on dissolved Zn as it jumps into a vacancy of W", "method": "Plane-wave PAW DFT, at 570 eV with a Fermi–Dirac smearing of 0.1 eV and no spin–orbit coupling, in a cell of 64 sites at the cold lattice. r²SCAN relaxed this named jump's ends, from shaken starts, and its path, by a nudged elastic band of five images, and searched its start and top for lower electronic states. Other routes through the crystal weren't searched here. On a spline through that band, and with no further relaxation, 9 images (half of them by symmetry) gave self-consistent Hamiltonians on 5×5×5 k-points, which the program projected on s, p and d orbitals on 2×2×2. The highest energy is that of a parabola through the top three. The wind is from our own script, and not from that program. It sets each Hamiltonian into the infinite crystal, solves for the scattered waves at the Fermi level (broadened by 0.06 eV) to all orders, fills them as a current would with one relaxation time for all, and sums their work on the atom and its yielding neighbours. Between images it interpolates the Hamiltonians by a cubic, and takes more points of that wherever the force peaks. PBEsol, RPBE and LAK take the same path, scaled to each one's own volume of the crystal, and start from the same spin state. This is a jump in the bulk, whereas atoms in a thin line mostly move along its boundaries and faces. LAK's energies aren't given.", "our tests": "From cells of 64 sites to ones of 108 or 125, r²SCAN's K changed by 1 to 11% for the own atoms of Al, Cu and Mo, by 9 µΩ·cm (over half of a value near zero) for Rh's, and by 40% for Ni in NiAl. From about 100 sites to twice as many, it changed by 7% for that jump and by 4% for one of Al in CuAl2. Twice as many images changed it by 2% or less for Mn in Cu and Nb in Al3Nb, by 3 and 12 µΩ·cm (17% and nearly all, of values near zero) for Ir in IrAl and Rh in RhSi, and by 6 to 48% for Co in Cu, Rh, Ir, W and Co2Si, whose electronic state seems to switch on the way. A band of 11 images changed it by at most 5% in five crooked jumps, and twice the broadening raised Mo's by 11%. On unrelaxed jumps in PBEsol, a rough second route through the program's own linear response gave the force at the top within about 15% in Cu and Al and 35% in Mo. The single relaxation time is untested, and matters most where electrons and holes nearly cancel.", "lab check": "This method missed its lab check. Against 14 firmly measured effective charges times resistivities, nearly all in noble or simple metals, the main method had the wrong sign in 1 (sodium, whose cold cell distorted), and erred by a factor of 1.7 on average, with a wrong sign counted as tenfold. Against 14 less certain ones it had the wrong sign in 4, and the factor was 3.3. In transition metals its sign was wrong in 3 of 4. Most measurements include the direct force, and laboratories differ severalfold. We found none for Ru, Mo, Rh, Ir, W or a compound.", "host": {"formula": "W", "structure": "bcc", "space group": "Im-3m (229)", "a, b and c in r²SCAN, Å": [3.169, 3.169, 3.169]}, "jump": {"sites": "from the W site to another", "length, Å": 2.74, "in units of a, b and c": [0.5, 0.5, 0.5]}, "result": {"about": "K is the current's work over the whole jump, divided by the jump's length, the charge e and the current density. It's negative where the atom is pushed along the electrons' flow, towards the anode, and K over the metal's resistivity is the wind's part of this jump's effective charge Z*. The field's direct force isn't in it. An element's measured Z* combines all the jumps that carry it through the crystal, and a solute's also has the flow of vacancies around it.", "the wind's coefficient K, in µΩ·cm, for a current along the jump": {"r²SCAN": -10, "PBEsol": 0, "RPBE": -4, "LAK": -23}, "K with the Fermi level 0.05 eV lower and higher, in r²SCAN": [-15, -4], "direction": "The direction is uncertain, as a value lies within 20 µΩ·cm of zero or changes sign with the Fermi level. K's real sign may be the opposite, since this method often had the wrong sign against the few, uncertain measurements in transition metals.", "the size of its mean force at 10 MA/cm², in r²SCAN, eV/µm": 0.01, "the highest energy over the start, with no current, eV": {"r²SCAN": 0.42, "PBEsol": 0.35, "RPBE": 0.32}, "rates": {"about": "The common logarithm of (kT/h) exp(−E/kT), per second, for this jump once the vacancy is there, with the highest energy as E. The prefactor is assumed, so it may be a power of ten or two off. In our tests, larger cells changed such barriers by up to 7%, or by up to about 2.5 powers of ten at 105 °C.", "105 °C": {"r²SCAN": 7.3, "PBEsol": 8.2, "RPBE": 8.6}, "400 °C": {"r²SCAN": 10.0, "PBEsol": 10.5, "RPBE": 10.8}}}, "along the path, in r²SCAN": {"the atom's progress along the jump at each image, Å": [0.18, 0.48, 0.78, 1.08, 1.37, 1.67, 1.97, 2.27, 2.56], "energy at each image, eV": [0.0, 0.08, 0.24, 0.38, 0.42, 0.38, 0.24, 0.08, 0.0], "K in each stretch between images, µΩ·cm": [8, -21, -23, -9, -9, -23, -21, 8], "its nearest atoms in r²SCAN, Å": {"at the start": ["3 W at 2.72", "3 W at 2.79", "1 W at 2.94", "3 W at 3.02", "3 W at 3.25"], "at the top": ["6 W at 2.65"]}, "the whole defect's resistivity, µΩ·cm per at.%": {"by our script, with Ziman's formula, along the jump": {"at the start": 18.0, "at the middle image": 17.6}}}, "series": ["The electrons' wind on dissolved Zn in conductors for wiring", "The electrons' wind on atoms that jump 2.74 Å into a vacancy of W"], "structures, in r²SCAN": {"crystal": {"primitive vectors, Å": [[-1.5845, 1.5845, 1.5845], [1.5845, -1.5845, 1.5845], [1.5845, 1.5845, -1.5845]], "atoms, Å": ["W 0 0 0"], "supercell, in primitive vectors": [[4, 0, 0], [0, 4, 0], [0, 0, 4]]}, "the jump's two sites, Å": [[0.0, 0.0, 0.0], [1.5845, 1.5845, 1.5845]], "the atom and its nearest at the start, from its first site": ["Zn 0.105 0.105 0.105", "W -1.602 1.604 1.602", "W 1.604 1.605 -1.602", "W 1.606 -1.603 1.605", "W 1.589 -1.566 -1.566", "W -1.567 -1.566 1.59", "W -1.569 1.589 -1.569", "W -1.593 -1.594 -1.592", "W 3.126 0.02 0.022", "W 0.022 0.019 3.126", "W 0.019 3.128 0.018", "W -0.005 -0.004 -3.138", "W -3.139 -0.003 -0.004", "W -0.004 -3.139 -0.002", "W 3.144 3.143 0.009", "W 0.009 3.143 3.144", "W 3.146 0.009 3.146"], "the atom and its nearest at the top, from its first site": ["Zn 0.792 0.792 0.792", "W -1.602 1.6 1.598", "W 1.599 1.6 -1.603", "W 3.187 -0.015 -0.014", "W -0.015 -0.016 3.187", "W -0.017 3.187 -0.017", "W 1.602 -1.603 1.601", "W -1.55 -1.55 1.567", "W 0.018 3.134 3.134", "W 1.566 -1.55 -1.55", "W 3.134 3.134 0.018", "W -1.552 1.567 -1.552", "W 3.137 0.017 3.137", "W -0.003 -3.145 -0.001", "W -3.145 -0.002 -0.003", "W 4.73 1.587 1.587", "W 1.587 4.73 1.586", "W 1.588 1.587 4.73", "W -0.003 -0.002 -3.146", "W 3.164 3.164 3.163", "W -1.579 -1.579 -1.579"]}, "run_times": ["r²SCAN relaxation of the perfect crystal (1 atoms): 5 s on 8 vCPUs (AMD EPYC).", "r²SCAN relaxations and nudged elastic band in the DFT code (63 atoms): 4,568 s on 16 vCPUs (Intel Xeon 6975P-C).", "r²SCAN single points along a jump, with their models in local orbitals, in the DFT code (63 atoms): 753 s on 16 vCPUs (AMD EPYC).", "PBEsol stresses of the perfect crystal, for its volume, in the DFT code (1 atoms): 7 s on 8 vCPUs (AMD EPYC).", "PBEsol single points along a jump, with their models in local orbitals, in the DFT code (63 atoms): 1,327 s on 16 vCPUs (Intel Xeon).", "RPBE stresses of the perfect crystal, for its volume, in the DFT code (1 atoms): 7 s on 8 vCPUs (AMD EPYC).", "RPBE single points along a jump, with their models in local orbitals, in the DFT code (63 atoms): 729 s on 16 vCPUs (AMD EPYC).", "LAK stresses of the perfect crystal, for its volume, in the DFT code (1 atoms): 7 s on 8 vCPUs (AMD EPYC).", "LAK single points along a jump, with their models in local orbitals, in the DFT code (63 atoms): 2,012 s on 16 vCPUs (Intel Xeon).", "r²SCAN residual resistivity in the DFT code (63 atoms): 88 s on 16 vCPUs (AMD EPYC)."]}